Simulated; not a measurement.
{"formula": "BaBi2Nb2O9", "space_group": "I4/mmm", "property": "quasiparticle band gap", "method": {"name": "G₀W₀ from r²SCAN, without phonons or spin–orbit coupling, but for the values that name the coupling", "program": "dft", "known_error": "In our tests on 47 oxides of early transition metals, G₀W₀ from r²SCAN was nearly always too wide: by 0.3 eV on average against ten band gaps, and by 1.2 against 37 edges of absorption. With Ti, V or Cr that is probably partly because our basis is incomplete."}, "notes": ["For the gap with spin–orbit coupling, each band edge is moved as the coupling moves it in r²SCAN.", "Excitons absorb light below this gap: by some tens of meV in a covalent semiconductor, by up to several tenths of an eV in an oxide, and by 1 to 4 eV where molecular ions or separate groups, such as NO₂⁻ or VO₄³⁻, hold them.", "The DFT code gives the quasiparticle levels, and our own scripts extrapolate them in plane waves and k-points and interpolate them onto a denser mesh of k-points.", "Coordinates of k are in the reciprocal axes of the conventional cell."], "caution": "The crystal's structure or ground state is in some doubt; see the notes after the results.", "structure": {"cell": {"a": 3.943, "c": 24.663}, "sites": [["Ba", "2a", 0, 0, 0], ["Bi", "4e", 0, 0, 0.2012], ["Nb", "4e", 0, 0, 0.4105], ["O", "2b", 0, 0, 0.5], ["O", "4d", 0, 0.5, 0.25], ["O", "4e", 0, 0, 0.3351], ["O", "8g", 0, 0.5, 0.0822]], "relaxed_in": "r²SCAN", "starting_structure": "a calculated one from the Open Quantum Materials Database"}, "values": {"band_gap_eV": 2.93, "gap_type": "indirect", "valence_top_at": "zone-boundary point k = (0.5, 0.5, 0)", "conduction_bottom_at": "zone-boundary point k = (0, 0, 1)", "least_direct_gap_eV": 3.31, "least_direct_gap_at": "zone-boundary point k = (0, 0, 1)", "numerical_error_eV": 0.07, "quasiparticle_weight_at_valence_top": 0.74, "quasiparticle_weight_at_conduction_bottom": 0.79, "gap_between_the_same_states_in_r²SCAN_eV": 1.9, "gap_between_the_same_states_with_bare_exchange_eV": 12.2, "band_gap_with_spin_orbit_eV": 2.91, "least_direct_gap_with_spin_orbit_eV": 3.26}, "measured": ["Measured: band gap 3.3 eV (tetragonal).", "Measured: band gap 3.3 eV (powder, UV-visible absorption edge)."], "ground_state": {"method": "r²SCAN", "program": "dft", "energy_above_hull_meV_per_atom": 21, "band_gap_eV": 1.9, "band_gap_with_spin_orbit_eV": 1.89, "magnetic_order": "none"}, "notes_on_the_results": {"notes": ["On 72 k-points, with the screening and the empty bands cut off at 100 eV, G₀W₀'s gap is an unconverged 2.67 eV. Extrapolating the mesh, from 36 and 72 points, changes that by 0.00 eV. Extrapolating the basis, by runs with harder PAW files and cutoffs of up to 260 eV on a coarser mesh, and by a remainder that is fitted to higher cutoffs in small cells, changes it by +0.26 eV. The numerical error is about ±0.07 eV, mostly from the basis.", "Spin–orbit coupling changes r²SCAN's gap by under 0.02 eV.", "The remaining notes are on the crystal's structure and ground state.", "The crystal lies 21 meV per atom above another structure of this formula, one from the Materials Project in space group Cmc2_1."]}, "run_times": {"this_property": ["G₀W₀@r²SCAN quasiparticle energies with their ground state, 3 runs (14 atoms): from 17 s (16 k-points, 495 bands, 100 eV screening cutoff) to 35 s (16 k-points, 536 bands, 105 eV screening cutoff) on 4 vCPUs (AMD EPYC), summing to 81 s.", "G₀W₀@r²SCAN quasiparticle energies with their ground state, 3 runs (14 atoms): from 19 s (72 k-points, 495 bands, 100 eV screening cutoff) to 76 s (16 k-points, 1,893 bands, 260 eV screening cutoff) on 16 vCPUs (AMD EPYC), summing to 2.1 min.", "r²SCAN single point with band energies, 2 runs (14 atoms, 49 k-points): 5 s (bands at 11 k-points) and 6 s (bands at 1 k-point) on 4 vCPUs (AMD EPYC).", "r²SCAN+SOC single point with band energies (14 atoms, 49 k-points, with a search for the band edges over many further k-points): 16 s on 16 vCPUs (AMD EPYC).", "Together these used 44 vCPU-minutes."]}}